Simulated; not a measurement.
{"material": "amorphous Ti₀.₈Zr₀.₂O₁.₂₂N₀.₅₂ on 4H-SiC", "family": "amorphous insulators on GaN and silicon carbide", "design": {"channel": "4H-SiC", "host": "Ti", "guest": "Zr", "share": 0.2, "nitrogen": 0.3}, "what": "one cell of amorphous Ti₀.₈Zr₀.₂O₁.₂₂N₀.₅₂", "formula": "Ti31Zr8N20O48", "method": "Quenched from the melt with the learned potential PET-MAD, which also gave the vibrations, and relaxed with its cell in r²SCAN (our DFT code). The gap with vibrations is from one snapshot, so its difference from the gap at rest is noisy. A gap is at Γ. It passes over one filled level for every 20 anions, and up to as many empty ones that are spread over fewer than ten atoms. The optical permittivity is from r²SCAN in VASP.", "check_against_measurements": {"summary": "Barriers for holes were compared with 18 photoemission values from three groups, mostly of simple oxides on GaN. A change of insulator within one group's values was 0.63 eV off, against 1.03 eV for predicting no change, but among the metal oxides alone it was hardly better than predicting no change. Barriers for electrons failed the same check (1.6 eV off, no better than no change), and oxynitrides, the interface's own dipole and the other properties are unchecked.", "properties": {"barrier for holes": {"bar": "missed, with an error in a change of 0.63 eV, where 0.5 was allowed and predicting no change gives 1.03", "least_change_taken_as_resolved": "0.65 eV"}}, "failed": {"barrier for electrons": "an error in a change of 1.63 eV, against a bar of 0.50 and 1.60 for predicting no change"}}, "known_limit": "Against 12 measured cases on GaN and SiC, ten of this method's conduction edges were within about 0.8 eV, as often high as low. MgO's was about 3 eV too low, and that of an oxide of Al and Ti 1.5 eV too high. So a change in the barrier for electrons between insulators was no better than predicting none.", "caveats": ["By our own rule, a cell is partly crystallised if its cations' strongest Bragg peak is over half a perfect crystal's. Glassy ones have 0.15 to 0.4 of it, and some lie between.", "The hybrid's gaps of these glasses can miss those of real films by about 2 eV either way. Silica's is 9.9 eV against a measured 8.9 (Afanas'ev and Stesmans, 2000), and MgO's barriers on GaN are 2.3 eV for holes and 0.1 for electrons, against a measured 1.2 and 2.8 (Supardan and colleagues, 2019)."], "quench_ps": 14.7, "partly_crystallised": false, "gap_ev": {"r2scan": 2.345, "hse06": 3.256, "dielectric_dependent_pbe0": 3.297, "dielectric_dependent_pbe0_with_vibrations": 3.37}, "cations": {"Ti": {"anions_around": 5.419, "median_bond_angstrom": 1.961}, "Zr": {"anions_around": 6.375, "median_bond_angstrom": 2.14}}, "largest_force_left_ev_angstrom": 0.046, "structure_from_learned_potential": {"lattice_angstrom": [[10.93, 0.0, 0.0], [0.0, 10.93, 0.0], [0.0, 0.0, 10.93]], "sites_fractional": [["O", 0.1963, 0.5543, 0.7828], ["O", 0.0354, 0.0851, 0.8047], ["O", 0.2534, 0.739, 0.9494], ["N", 0.9357, 0.8993, 0.6268], ["N", 0.5446, 0.6832, 0.3012], ["O", 0.4377, 0.3225, 0.7048], ["Ti", 0.2548, 0.5634, 0.1739], ["Ti", 0.5389, 0.3361, 0.8592], ["Ti", 0.2393, 0.0326, 0.5288], ["Ti", 0.5335, 0.2375, 0.1344], ["Ti", 0.0684, 0.8054, 0.5601], ["Ti", 0.3925, 0.0409, 0.2478], ["Ti", 0.4109, 0.771, 0.2245], ["N", 0.0888, 0.1042, 0.5413], ["O", 0.8621, 0.4524, 0.1373], ["O", 0.1404, 0.3029, 0.8968], ["Ti", 0.9667, 0.063, 0.6532], ["O", 0.8513, 0.7201, 0.2313], ["O", 0.0641, 0.8613, 0.1219], ["Ti", 0.6229, 0.3298, 0.3763], ["O", 0.6441, 0.304, 0.0146], ["O", 0.6982, 0.8868, 0.4593], ["Zr", 0.206, 0.9276, 0.9927], ["Ti", 0.8443, 0.8099, 0.368], ["O", 0.8219, 0.156, 0.6666], ["O", 0.4609, 0.0851, 0.0947], ["N", 0.5959, 0.173, 0.7958], ["O", 0.3899, 0.6274, 0.514], ["N", 0.4841, 0.5147, 0.8419], ["Zr", 0.815, 0.28, 0.0818], ["Zr", 0.8668, 0.6487, 0.0626], ["Ti", 0.7852, 0.5077, 0.4778], ["O", 0.253, 0.989, 0.3599], ["Ti", 0.11, 0.4839, 0.9114], ["O", 0.0837, 0.5569, 0.2156], ["N", 0.4184, 0.6348, 0.1066], ["N", 0.481, 0.3632, 0.4758], ["N", 0.2974, 0.4727, 0.305], ["Ti", 0.3614, 0.3115, 0.3508], ["O", 0.5985, 0.1088, 0.5407], ["O", 0.2149, 0.4417, 0.5487], ["N", 0.1628, 0.1141, 0.0356], ["Zr", 0.4504, 0.5017, 0.6377], ["Ti", 0.9255, 0.8134, 0.7854], ["O", 0.029, 0.6032, 0.9909], ["O", 0.9205, 0.4777, 0.3925], ["O", 0.8608, 0.5088, 0.6275], ["N", 0.2999, 0.2078, 0.4817], ["Ti", 0.6941, 0.8598, 0.9123], ["O", 0.8279, 0.8465, 0.0336], ["O", 0.6807, 0.5791, 0.0552], ["Ti", 0.4513, 0.2088, 0.5781], ["O", 0.3689, 0.064, 0.6452], ["O", 0.6977, 0.4244, 0.8086], ["Ti", 0.5641, 0.5579, 0.1897], ["N", 0.2134, 0.8722, 0.6312], ["O", 0.0109, 0.2851, 0.1273], ["O", 0.8783, 0.2703, 0.9047], ["O", 0.4744, 0.852, 0.5607], ["N", 0.0297, 0.701, 0.7051], ["N", 0.5648, 0.7377, 0.9044], ["Ti", 0.1322, 0.2769, 0.5063], ["N", 0.0175, 0.8344, 0.3865], ["N", 0.5036, 0.9262, 0.295], ["O", 0.1063, 0.6394, 0.4985], ["O", 0.7748, 0.68, 0.46], ["O", 0.2362, 0.4454, 0.0422], ["Ti", 0.3981, 0.8926, 0.695], ["Ti", 0.6703, 0.063, 0.6994], ["Ti", 0.6637, 0.5932, 0.8788], ["Ti", 0.4971, 0.062, 0.9109], ["N", 0.8041, 0.6926, 0.8649], ["O", 0.6731, 0.4813, 0.3276], ["Ti", 0.1434, 0.8696, 0.2785], ["Zr", 0.6403, 0.0311, 0.3574], ["O", 0.7289, 0.3402, 0.5045], ["Ti", 0.0295, 0.176, 0.9375], ["O", 0.0732, 0.8576, 0.8681], ["Ti", 0.9972, 0.4284, 0.2533], ["O", 0.6077, 0.5766, 0.5922], ["N", 0.0926, 0.3008, 0.3453], ["O", 0.3637, 0.7286, 0.7519], ["Ti", 0.9125, 0.9573, 0.1402], ["Zr", 0.0577, 0.5166, 0.6385], ["O", 0.01, 0.3276, 0.6173], ["Ti", 0.4171, 0.6608, 0.915], ["O", 0.9813, 0.454, 0.8101], ["N", 0.4958, 0.1765, 0.3141], ["O", 0.0379, 0.0399, 0.2532], ["O", 0.8012, 0.9609, 0.2691], ["O", 0.7035, 0.2166, 0.2304], ["O", 0.3068, 0.9063, 0.1482], ["O", 0.7829, 0.9401, 0.7924], ["Ti", 0.1113, 0.1806, 0.2181], ["O", 0.3502, 0.972, 0.8807], ["O", 0.8948, 0.0945, 0.0534], ["O", 0.2857, 0.2295, 0.1979], ["Ti", 0.2645, 0.2699, 0.0193], ["Ti", 0.1859, 0.7408, 0.7857], ["Ti", 0.254, 0.5871, 0.4304], ["N", 0.2583, 0.7175, 0.2948], ["N", 0.4218, 0.2533, 0.9604], ["O", 0.4996, 0.3881, 0.2078], ["Zr", 0.8445, 0.3437, 0.7283], ["O", 0.6247, 0.9889, 0.9915], ["O", 0.5529, 0.9467, 0.7712], ["Zr", 0.5843, 0.7285, 0.4786]]}, "structure_after_r2scan": {"lattice_angstrom": [[10.846, -0.15, -0.079], [-0.15, 10.84, 0.053], [-0.079, 0.053, 11.053]], "sites_fractional": [["O", 0.2015, 0.554, 0.7747], ["O", 0.0318, 0.084, 0.802], ["O", 0.249, 0.7347, 0.9501], ["N", 0.9321, 0.904, 0.6207], ["N", 0.5407, 0.6785, 0.3177], ["O", 0.4325, 0.3527, 0.7004], ["Ti", 0.2603, 0.555, 0.1777], ["Ti", 0.5379, 0.3462, 0.8518], ["Ti", 0.2495, 0.0387, 0.5275], ["Ti", 0.5336, 0.2319, 0.1226], ["Ti", 0.0668, 0.8113, 0.5614], ["Ti", 0.3929, 0.0353, 0.2424], ["Ti", 0.4174, 0.7664, 0.2353], ["N", 0.0952, 0.1022, 0.5417], ["O", 0.8569, 0.4422, 0.155], ["O", 0.1379, 0.305, 0.8968], ["Ti", 0.9663, 0.0684, 0.6492], ["O", 0.849, 0.7186, 0.2331], ["O", 0.0573, 0.8505, 0.1242], ["Ti", 0.6352, 0.3193, 0.3555], ["O", 0.6458, 0.2995, 0.0063], ["O", 0.6962, 0.8795, 0.4584], ["Zr", 0.2027, 0.9204, 0.9968], ["Ti", 0.8407, 0.801, 0.371], ["O", 0.819, 0.1609, 0.6664], ["O", 0.446, 0.083, 0.0864], ["N", 0.5808, 0.1864, 0.7704], ["O", 0.4032, 0.6145, 0.5245], ["N", 0.4742, 0.52, 0.8634], ["Zr", 0.8165, 0.2752, 0.0793], ["Zr", 0.8513, 0.6546, 0.0601], ["Ti", 0.8046, 0.4947, 0.4572], ["O", 0.2612, 0.9791, 0.368], ["Ti", 0.1089, 0.4843, 0.9103], ["O", 0.0891, 0.5527, 0.2064], ["N", 0.4209, 0.6383, 0.1162], ["N", 0.504, 0.3406, 0.4647], ["N", 0.3026, 0.466, 0.3113], ["Ti", 0.3736, 0.3048, 0.3514], ["O", 0.5986, 0.1052, 0.5363], ["O", 0.2177, 0.4423, 0.5591], ["N", 0.1625, 0.1111, 0.0298], ["Zr", 0.3796, 0.5321, 0.6887], ["Ti", 0.9174, 0.8151, 0.7809], ["O", 0.0104, 0.5834, 0.9869], ["O", 0.9583, 0.4936, 0.4077], ["O", 0.8474, 0.4975, 0.6194], ["N", 0.3056, 0.2123, 0.4851], ["Ti", 0.6909, 0.873, 0.9129], ["O", 0.8159, 0.8501, 0.0403], ["O", 0.6793, 0.5877, 0.0787], ["Ti", 0.4622, 0.2222, 0.5883], ["O", 0.3735, 0.0652, 0.6487], ["O", 0.694, 0.4325, 0.8076], ["Ti", 0.5687, 0.5563, 0.1988], ["N", 0.2132, 0.8721, 0.6409], ["O", 0.0195, 0.2915, 0.1232], ["O", 0.879, 0.2718, 0.905], ["O", 0.4699, 0.8537, 0.5597], ["N", 0.0269, 0.7021, 0.7015], ["N", 0.5665, 0.7462, 0.9092], ["Ti", 0.1314, 0.2763, 0.5068], ["N", 0.0172, 0.8253, 0.3874], ["N", 0.5107, 0.9246, 0.2814], ["O", 0.1293, 0.6486, 0.5086], ["O", 0.7696, 0.6674, 0.4662], ["O", 0.24, 0.4478, 0.0378], ["Ti", 0.3995, 0.8924, 0.695], ["Ti", 0.6659, 0.0686, 0.6916], ["Ti", 0.6482, 0.6089, 0.8182], ["Ti", 0.4887, 0.0694, 0.9035], ["N", 0.7991, 0.7024, 0.8585], ["O", 0.6794, 0.484, 0.3265], ["Ti", 0.1429, 0.8632, 0.28], ["Zr", 0.645, 0.0282, 0.3554], ["O", 0.762, 0.3204, 0.4613], ["Ti", 0.0285, 0.1713, 0.9356], ["O", 0.0667, 0.8534, 0.8696], ["Ti", 0.9994, 0.4264, 0.2528], ["O", 0.5909, 0.6256, 0.6632], ["N", 0.0818, 0.291, 0.3466], ["O", 0.3637, 0.7238, 0.7566], ["Ti", 0.913, 0.9534, 0.1458], ["Zr", 0.0491, 0.5169, 0.6241], ["O", 0.0073, 0.3212, 0.6119], ["Ti", 0.42, 0.6677, 0.9359], ["O", 0.9859, 0.4539, 0.7951], ["N", 0.4998, 0.1687, 0.3026], ["O", 0.0506, 0.0308, 0.2509], ["O", 0.8082, 0.9602, 0.2761], ["O", 0.7058, 0.206, 0.2204], ["O", 0.2973, 0.8995, 0.1539], ["O", 0.7831, 0.9453, 0.7895], ["Ti", 0.1111, 0.1827, 0.2173], ["O", 0.3478, 0.9654, 0.8821], ["O", 0.8992, 0.0942, 0.0577], ["O", 0.2825, 0.2301, 0.1974], ["Ti", 0.2644, 0.2686, 0.0172], ["Ti", 0.1808, 0.7466, 0.7833], ["Ti", 0.2655, 0.5877, 0.4313], ["N", 0.2604, 0.7098, 0.2991], ["N", 0.4209, 0.2539, 0.953], ["O", 0.5066, 0.382, 0.2008], ["Zr", 0.8424, 0.3428, 0.7338], ["O", 0.6264, 0.0144, 0.9807], ["O", 0.5525, 0.9516, 0.7722], ["Zr", 0.5835, 0.7233, 0.4964]]}, "run_times": ["r²SCAN and HSE06 on the channel's crystal in our DFT code (8 atoms): 8 s on 16 vCPUs (Intel Xeon).", "melt, quench and vibrations of the glass with PET-MAD, 6 runs (107 atoms): 1,417 to 2,162 s each on 4 vCPUs (AMD EPYC).", "r²SCAN relaxation of the glass in our DFT code, 6 runs (107 atoms): 285 to 845 s each on 16 vCPUs (Intel Xeon).", "levels of the glass in our DFT code, once with HSE06 and twice with dielectric-dependent PBE0, 6 runs (107 atoms): 449 to 634 s each on 16 vCPUs (Intel Xeon).", "melt and quench of the insulator on the channel with PET-MAD, 10 runs (277 atoms): 744 to 2,026 s each on 16 vCPUs (AMD EPYC).", "r²SCAN relaxation of the stack in our DFT code, 10 runs (373 atoms): 238 to 702 s each on 16 vCPUs (Intel Xeon)."]}